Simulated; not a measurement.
{"formula": "ZnSiAsP", "space_group": "Cc", "property": "spontaneous polarisation and its reversal", "method": {"name": "r²SCAN, with a search for a non-polar structure from which the Berry phase could be followed, at 0 K", "program": "The DFT code, with our own scripts for that search", "known_error": "The error of these figures isn't known, since our tests against measurement counted no such run."}, "notes": ["Of six far references that were found, DFT was given only the two that a learned potential, PET-OMat, chose after relaxing each itself. No value here is the potential's.", "References were sought only in the crystal's primitive cell. An antipolar order that needs a larger cell wasn't tried, and could lie far lower, even below the crystal.", "The search can miss a real ferroelectric, as in our tests it did NaNO₂, which reverses by turning its groups.", "The remaining notes are on the crystal's structure and ground state.", "The gap in r²SCAN is typically 20 to 30% too narrow, by our tests."], "caution": "Some of these results are doubtful; see the notes after them.", "values": {"spontaneous_polarisation_μC_per_cm2": null, "switching_barrier_upper_bound_meV_per_atom": null, "polar_well_depth_upper_bound_meV_per_atom": null, "ideal_switching_field_upper_bound_MV_per_cm": null}, "structure": {"cell": {"a": 7.771, "b": 7.766, "c": 6.576, "beta": 125.75}, "sites": [["Zn", "4a", 0, 0.1338, 0], ["Si", "4a", 0.0137, 0.3803, 0.4998], ["As", "4a", 0.1403, 0.1307, 0.7499], ["P", "4a", 0.1256, 0.3842, 0.2502]], "relaxed_in": "r²SCAN", "starting_structure": "a calculated one from the Open Quantum Materials Database"}, "ground_state": {"method": "r²SCAN", "program": "dft", "energy_above_hull_meV_per_atom": 4, "magnetic_order": "none"}, "notes_on_the_results": {"notes": ["This run failed a check, so its figures are only in these notes, as calculated, and aren't given as values. The non-polar structure that was found is so distant that, without a firm path to it, it says little of the polar well.", "No polarisation or barrier is given. The reference is a non-polar structure halfway to the reversed crystal, but it has no gap, or one under 0.15 eV, in r²SCAN (whose gaps are usually too narrow). Each atom is taken straight to a nearby place of its kind in the reversed copy, so routes on which a group turns far, and most on which layers slide, aren't tried.", "Relaxed with its symmetry held, the reference has space group P-1, and came out 672 meV per atom above the crystal.", "With its own axes and origin, it has a = 4.792 Å, b = 5.761 Å, c = 6.538 Å, alpha = 110.61°, beta = 109.29° and gamma = 91.12°, with Zn at 1a (0, 0, 0), Zn at 1h (0.5, 0.5, 0.5), Si at 1b (0, 0, 0.5), Si at 1d (0.5, 0, 0), As at 2i (0.4225, 0.8128, 0.3129) and P at 2i (0.0872, 0.7004, 0.6716).", "Another reference, in space group P-1, lies 767 meV per atom above the crystal. It gives no polarisation, since it has no gap, or one under 0.15 eV, in r²SCAN (whose gaps are usually too narrow).", "The reference lies so high that it says little of how firmly the crystal is polar, and no depth is given for the polar well.", "The search found only far references, which take a large shear, or a shift of over 1.2 Å for some atom or 0.56 Å as a root mean square. A real crystal may well not switch by so long a route."]}, "run_times": {"this_property": ["The learned potential PET-OMat, screening of polarisation-switching paths (8 atoms, 6 paths): 19 s on 4 vCPUs (Intel Xeon).", "r²SCAN relaxation, 6 runs (8 atoms): from 17 s (72 k-points, 19 steps) to 52 s (630 k-points, 9 steps) on 16 vCPUs (AMD EPYC), summing to 2.8 min.", "r²SCAN single point, 2 runs (8 atoms): 17 s (588 k-points) and 18 s (630 k-points) on 16 vCPUs (AMD EPYC).", "Together these used 55 vCPU-minutes."]}}